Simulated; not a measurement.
{"film": "amorphous Ga₂O₃", "defect": "an oxygen vacancy", "method": "Plane-wave PAW DFT in VASP 6.6.1, with the potentials In_d, Ga_d_GW, Zn, O and H, at 450 eV, in a periodic amorphous cell of about 72 metal atoms, made self-consistent at the one k-point (¼, ¼, ¼). Each run begins with a rough one in PBEsol, which in a charged cell gives a BRMIX warning, as it starts from neutral atoms. Every run is a single point at a structure that r²SCAN relaxed in our DFT code, in a cell that a learned potential had quenched. A defect's structure is a minimum from a search about one site. It needn't be the lowest there, nor its charge the stable one. The cell has one defect for about 100 O, and a uniform background cancels any charge. Its O are matched to the perfect film's by the least movement, which also names any vacant site, and a distance from the defect is from the nearest of that site and its H. r²SCAN and LAK are meta-GGAs, and HSE06 is a screened hybrid. A hyperfine coupling, as ESR or ENDOR sees it, is between the cell's one unpaired electron and a nucleus, with the atoms at rest, scalar relativity and no spin–orbit coupling. It has an isotropic (Fermi contact) part and a dipolar one, and its principal values include both. The core's polarisation is included for O, and left out for the metals. The nuclear g-factors are 5.586 for ¹H, −0.758 for ¹⁷O, 1.231 for ¹¹⁵In, 1.344 for ⁶⁹Ga and 0.350 for ⁶⁷Zn, from PySCF's table. An atom's spin is that within its own sphere, so the atoms' spins add up to less than one, and H's small sphere holds only about 37% of a neutral H atom's. The spread is the share of the atoms over which the spin lies, by the participation ratio of their spins' sizes. The pattern's standard deviation is that in field of all the ESR lines together, resolved splittings included, from the couplings of all the cell's In, Ga and H, taken as those isotopes, over all directions, at a g of 2 and in a much greater field. It isn't one line's width, and where one nucleus gives most of it, ESR may see separate lines. In, Ga and Zn count as bonded to O within 2.65, 2.35 and 2.5 Å, and to H within 2.45, 2.2 and 2.25, and H to O within 1.3.", "film's_making": "The film is modelled by 8 cubic, periodic and stoichiometric cells of 180 atoms, with no surface and no hydrogen of their own. A learned potential cooled each from a melt, at 10 K/ps from 1,900 to 700 K, at no pressure. r²SCAN relaxed the cells to zero pressure, though a cube keeps a shear stress of about 1 GPa, and aged them: it put a vacancy (neutral, and +2) or a proton at each O, or a hydride beside each metal atom, relaxed, undid that and relaxed again, and kept any form that was over 0.04 eV lower with no O–O or metal–metal bond. A wider search can still find lower ones. A sputtered or ALD film isn't made so, and its structure may differ.", "known_errors": "Such a form is almost never the stable one, and many sites have none. Of about 2,100, 99% lay over the mean of the two neighbouring charges in HSE06, and a neutral H atom by 1.7 to 3.2 eV. In eight small radicals in r²SCAN, each element's largest principal values were on average within 3% of those of PySCF with all electrons. In another, whose spin lies in a p orbital of O, r²SCAN's isotropic part there was 50% too large, and HSE06's 4%. At a Zn with spin in its d shell, the core's term that is left out can exceed the isotropic coupling. In six defects' cells in r²SCAN, four k-points moved the largest isotropic coupling by at most 3%, though in three the gap closed, so a larger cell, which wasn't tried, might not hold the electron so. LAK's and HSE06's values are at r²SCAN's structure, and would differ at their own. No second code has repeated a film.", "lab_check": "Against the largest principal values at ten nuclei, of interstitial Zn in ZnSe, H in CaF₂, muonium in MgO and the radicals ZnH, GaO and InO, HSE06's median miss was 5%, with eight within 30%, which passes our bars of 15% and three quarters. r²SCAN's was 5%, and LAK's 6%. But the only Ga and In among them, in GaO and InO, were 46 and 68% too small in HSE06, 30 and 44% in r²SCAN, and 10 and 12% in LAK. We found no measured coupling of a vacancy, or in a film.", "series": "Hyperfine couplings: oxygen vacancies in amorphous Ga₂O₃", "cell": {"name": "cell 1, site 178", "atoms_with_no_defect": "Ga72 O108", "side_Å": 12.95, "film's_density_g/cm³": 5.26}, "charge": "+1", "metals_about_the_vacant_site_in_the_perfect_film": "Ga3", "atoms_within_4_Å_of_the_defect_or_described_below,_by_their_numbers_in_this_cell,_xyz_in_Å": "the vacant site: 0.00 0.00 0.00; Ga 31: -1.33 0.68 -0.76; Ga 6: 1.00 -1.48 -0.62; Ga 58: 1.05 0.41 1.79; O 94: 1.95 -0.98 0.96; O 173: -0.47 2.30 -0.88; O 137: 0.57 -0.79 -2.36; O 116: 1.34 2.11 1.14; O 177: -0.68 0.89 2.56; O 157: -0.17 -2.83 -0.07; O 140: -2.68 0.96 0.46; Ga 17: 1.41 2.54 -0.77; O 170: -2.36 -0.11 -2.07; O 141: 2.57 1.26 -1.66; Ga 40: -2.14 1.84 2.01; Ga 0: 1.94 0.29 -3.11; O 95: 2.10 -2.89 -1.16; O 136: -3.04 -2.28 -0.04; O 114: 1.56 0.17 3.56; Ga 26: 3.66 -1.88 1.82; Ga 32: 0.72 -2.03 -3.88", "about_this_form": ["A wider search in r²SCAN has since found a lower form at this site and charge."], "electrons": "one more than O²⁻, OH⁻, H⁻ and H₂ need", "spin's_spread": {"r²SCAN": 0.041, "LAK": 0.042, "HSE06": 0.037}, "atom_with_the_most_spin_in_its_sphere": {"r²SCAN": "Ga 31", "LAK": "Ga 31", "HSE06": "Ga 31"}, "nuclei,_which_are_any_H_and_the_atoms_with_the_most_spin_or_contact_density": [{"nucleus": "⁶⁹Ga of atom 31", "neighbours": "O at 1.84, 1.84 and 1.85 Å; nearest metal Ga at 3.03 Å", "from_the_defect_Å": 1.67, "in_the_perfect_film": "O at 1.83, 1.84, 1.85 and 1.87 Å; nearest metal Ga at 3.07 Å", "moved_from_there_Å": 0.24, "spin_in_s,_p_and_d": {"r²SCAN": "0.089 0.095 0.010", "LAK": "0.088 0.092 0.009", "HSE06": "0.090 0.097 0.012"}, "isotropic_coupling_MHz": {"r²SCAN": 1726, "LAK": 1723, "HSE06": 1720}, "principal_values_MHz": {"r²SCAN": [1662, 1665, 1851], "LAK": [1656, 1659, 1854], "HSE06": [1654, 1657, 1847]}}, {"nucleus": "¹⁷O of atom 173", "neighbours_(and_how_many_O_each_metal_has)": "Ga at 1.84 Å (3 O), Ga at 1.91 Å (5 O), Ga at 1.92 Å (4 O)", "from_the_defect_Å": 2.51, "in_the_perfect_film": "Ga at 1.83 Å (4 O), Ga at 1.89 Å (5 O), Ga at 1.97 Å (5 O)", "moved_from_there_Å": 0.25, "spin_in_s,_p_and_d": {"r²SCAN": "0.007 0.046 0.000", "LAK": "0.007 0.049 0.000", "HSE06": "0.007 0.044 0.000"}, "isotropic_coupling_MHz": {"r²SCAN": -60.8, "LAK": -61.3, "HSE06": -60.7}, "principal_values_MHz": {"r²SCAN": [-51.2, -51.6, -79.6], "LAK": [-52.0, -52.3, -79.8], "HSE06": [-51.2, -51.7, -79.2]}}, {"nucleus": "¹⁷O of atom 137", "neighbours_(and_how_many_O_each_metal_has)": "Ga at 1.90 Å (4 O), Ga at 1.92 Å (4 O), Ga at 1.97 Å (5 O)", "from_the_defect_Å": 2.55, "in_the_perfect_film": "Ga at 1.87 Å (4 O), Ga at 1.88 Å (4 O), Ga at 2.02 Å (5 O)", "moved_from_there_Å": 0.18, "spin_in_s,_p_and_d": {"r²SCAN": "0.010 0.042 0.000", "LAK": "0.010 0.045 0.000", "HSE06": "0.010 0.039 0.000"}, "isotropic_coupling_MHz": {"r²SCAN": -87, "LAK": -88, "HSE06": -86}, "principal_values_MHz": {"r²SCAN": [-78, -79, -104], "LAK": [-79, -80, -105], "HSE06": [-77, -78, -103]}}, {"nucleus": "⁶⁹Ga of atom 6", "neighbours": "O at 1.86, 1.87, 1.91 and 1.92 Å; nearest metal Ga at 2.78 Å", "from_the_defect_Å": 1.9, "in_the_perfect_film": "O at 1.85, 1.88, 1.90, 2.00 and 2.02 Å; nearest metal Ga at 2.77 Å", "moved_from_there_Å": 0.05, "spin_in_s,_p_and_d": {"r²SCAN": "0.017 0.020 0.010", "LAK": "0.015 0.017 0.010", "HSE06": "0.016 0.020 0.011"}, "isotropic_coupling_MHz": {"r²SCAN": 325, "LAK": 295, "HSE06": 305}, "principal_values_MHz": {"r²SCAN": [306, 308, 361], "LAK": [275, 277, 334], "HSE06": [285, 288, 341]}}, {"nucleus": "⁶⁹Ga of atom 26", "neighbours": "O at 1.93, 1.94, 1.98, 2.03 and 2.12 Å; nearest metal Ga at 2.99 Å", "from_the_defect_Å": 4.5, "in_the_perfect_film": "O at 1.90, 1.96, 1.97, 2.00 and 2.07 Å; nearest metal Ga at 3.00 Å", "moved_from_there_Å": 0.05, "spin_in_s,_p_and_d": {"r²SCAN": "0.005 0.006 0.001", "LAK": "0.004 0.005 0.001", "HSE06": "0.004 0.005 0.001"}, "isotropic_coupling_MHz": {"r²SCAN": 95, "LAK": 83, "HSE06": 81}, "principal_values_MHz": {"r²SCAN": [91, 91, 103], "LAK": [79, 79, 92], "HSE06": [77, 77, 89]}}, {"nucleus": "⁶⁹Ga of atom 32", "neighbours": "O at 1.84, 1.89, 1.95, 1.97 and 2.20 Å; nearest metal Ga at 2.74 Å", "from_the_defect_Å": 4.44, "in_the_perfect_film": "O at 1.83, 1.88, 1.90 and 1.93 Å; nearest metal Ga at 2.77 Å", "moved_from_there_Å": 0.13, "spin_in_s,_p_and_d": {"r²SCAN": "0.004 0.004 0.001", "LAK": "0.004 0.004 0.001", "HSE06": "0.004 0.004 0.001"}, "isotropic_coupling_MHz": {"r²SCAN": 74.3, "LAK": 69.4, "HSE06": 66.1}, "principal_values_MHz": {"r²SCAN": [70.8, 71.1, 81.0], "LAK": [65.7, 66.0, 76.6], "HSE06": [62.8, 63.0, 72.5]}}], "ESR_pattern's_standard_deviation_mT": {"whole": {"r²SCAN": 70.5, "LAK": 70.1, "HSE06": 70.1}, "without_the_nucleus_that_adds_most": {"r²SCAN": 14.5, "LAK": 13.1, "HSE06": 13.4}}, "run_times": ["r²SCAN single point with spin, and hyperfine couplings, in VASP (179 atoms): 1,644 s on 16 vCPUs (Intel Xeon).", "LAK single point with spin, and hyperfine couplings, in VASP (179 atoms): 1,796 s on 16 vCPUs (AMD EPYC).", "HSE06 single point with spin, and hyperfine couplings, in VASP (179 atoms): 3,766 s on 32 vCPUs (Intel Xeon)."]}